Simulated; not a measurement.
{"film": "amorphous InGaZnO₄ of low density (4.75 g/cm³)", "defect": "one added H", "method": "Plane-wave PAW DFT in VASP 6.6.1, with the potentials In_d, Ga_d_GW, Zn, O and H, at 450 eV, in a periodic amorphous cell of about 72 metal atoms, made self-consistent at the one k-point (¼, ¼, ¼). Each run begins with a rough one in PBEsol, which in a charged cell gives a BRMIX warning, as it starts from neutral atoms. Every run is a single point at a structure that r²SCAN relaxed in our DFT code, in a cell that a learned potential had quenched. A defect's structure is a minimum from a search about one site. It needn't be the lowest there, nor its charge the stable one. The cell has one defect for about 100 O, and a uniform background cancels any charge. Its O are matched to the perfect film's by the least movement, which also names any vacant site, and a distance from the defect is from the nearest of that site and its H. r²SCAN and LAK are meta-GGAs, and HSE06 is a screened hybrid. A quadrupole coupling, as NMR sees it, is C_Q = eQV_zz/h, where V_zz is the largest principal value in size of the electric field gradient at the nucleus, with the atoms at rest and no spin. η is that tensor's asymmetry, from 0 to 1, and near 1 the sign of C_Q means little. Q is 2.85783 for ²H, −25.58 for ¹⁷O, 772 for ¹¹⁵In, 107 for ⁷¹Ga and 122 for ⁶⁷Zn, in mb (Pyykkö, Mol. Phys. 116, 1328, 2018), the last good to 8%. The cores are frozen, so their polarisation is left out. The atoms described are any H, any hydroxyl's O, the nearest metal to any H on metal and, where electrons are trapped, the nearby metal or pair of metals whose spheres gain most s electrons in r²SCAN. Beside an H, those must also match the metals that hold the electrons in our DFT code. If that leaves no O or no metal, the most changed one is added, which is that within 4 Å whose 1s level the defect moves most, up or down. In, Ga and Zn count as bonded to O within 2.65, 2.35 and 2.5 Å, and to H within 2.45, 2.2 and 2.25, and H to O within 1.3.", "film's_making": "The film is modelled by 8 cubic, periodic and stoichiometric cells of 168 atoms, with no surface and no hydrogen of their own. A learned potential cooled each from a melt, at 10 K/ps from 1,900 to 700 K, in a swollen box that it then released, which left it less dense, with wider voids. r²SCAN relaxed the cells to zero pressure, though a cube keeps a shear stress of about 1 GPa, and aged them: it put a vacancy (neutral, and +2) or a proton at each O, or a hydride beside each metal atom, relaxed, undid that and relaxed again, and kept any form that was over 0.04 eV lower with no O–O or metal–metal bond. A wider search can still find lower ones. A sputtered or ALD film isn't made so, and its structure may differ.", "known_errors": "Against PySCF's r²SCAN with all electrons in 11 small molecules, the gradients at In, Ga and Zn were on average 10 to 12% too small with the usual potentials, and 2 to 4% with semicore ones, which free the next s and p shells. With either they were about 4% too small at O, and 3% too large at H. In four cells of amorphous InGaZnO₄, semicore potentials raised In's by 10%, Ga's by 9% and Zn's by 4%. No value here is corrected for that. In five defects' cells with the usual potentials, a cutoff of 600 eV or four k-points moved an element's in r²SCAN by under 1% on average. No larger cell was tried, and no second code has repeated a film.", "lab_check": "Against seven measured couplings of Zn, Ga and O in crystalline oxides and hydroxides, r²SCAN's median miss was 20%, which misses our bar of 15%, LAK's 20% and HSE06's 18%. r²SCAN's were 20 to 26% too small at three Ga, 43% at the one Zn, and up to 17% too large at three O. With semicore potentials, which we tried afterwards, its median miss was 18%. We found none at In or H, or in a film.", "series": "Quadrupole couplings: added H atoms in amorphous InGaZnO₄ of low density (4.75 g/cm³)", "cell": {"name": "cell 3, site 119", "atoms_with_no_defect": "In24 Ga24 Zn24 O96", "side_Å": 13.65, "film's_density_g/cm³": 4.75}, "charge": "+1", "hydrogen_is": "a hydroxyl", "atoms_within_4_Å_of_the_defect_or_described_below,_by_their_numbers_in_this_cell,_xyz_in_Å": "H 168: 0.00 0.00 0.00; O 119: 0.80 0.56 -0.03; O 145: -0.42 -1.61 0.80; Zn 55: 0.11 2.05 1.26; In 8: 2.23 -1.04 -0.09; O 75: -1.74 1.58 0.86; Zn 69: 1.30 2.00 -1.38; Zn 63: 0.43 -1.43 2.49; Ga 42: -0.17 -3.14 -0.33; In 15: -2.51 -1.77 0.79; O 118: 2.34 -0.99 2.05; O 85: 0.05 3.25 -0.50; O 130: 2.35 -0.52 -2.27; O 115: 1.51 -2.83 -1.01; O 112: -1.78 -2.74 -1.14; In 11: -2.02 2.78 -0.83; Zn 54: 0.80 -0.16 -3.45; O 164: 1.35 1.98 2.67; O 76: 0.87 1.73 -3.21; O 83: -0.96 -0.85 -3.57; O 82: -2.88 -0.42 2.48; Ga 39: -3.29 1.22 1.76; O 90: 3.15 2.13 -0.98; O 150: -3.11 1.36 -2.03", "about_this_form": ["The film doesn't go back once this defect is undone, so its changes include a lasting rearrangement."], "nuclei": [{"nucleus": "²H of atom 168", "is": "a hydroxyl's H", "neighbours_(and_how_many_O_each_metal_has)": "nearest O at 0.980 and 1.85 Å; its O has Zn at 2.03 Å (4 O), Zn at 2.09 Å (4 O), In at 2.15 Å (5 O)", "C_Q_MHz": {"r²SCAN": 0.25, "LAK": 0.249, "HSE06": 0.252}, "η": {"r²SCAN": 0.06, "LAK": 0.07, "HSE06": 0.06}}, {"nucleus": "¹⁷O of atom 119", "is": "a hydroxyl's O", "neighbours_(and_how_many_O_each_metal_has)": "Zn at 2.03 Å (4 O), Zn at 2.09 Å (4 O), In at 2.15 Å (5 O); H at 0.980 Å", "from_the_defect_Å": 0.98, "in_the_perfect_film": "Zn at 1.95 Å (4 O), Zn at 2.00 Å (4 O), Zn at 2.05 Å (4 O), In at 2.06 Å (6 O)", "moved_from_there_Å": 0.75, "in_the_perfect_film_in_r²SCAN": {"C_Q_MHz": -2.58, "η": 0.54}, "C_Q_MHz": {"r²SCAN": -5.19, "LAK": -5.47, "HSE06": -5.21}, "η": {"r²SCAN": 0.77, "LAK": 0.66, "HSE06": 0.82}}, {"nucleus": "¹¹⁵In of atom 15", "is": "the most changed metal within 4 Å", "neighbours": "O at 2.02, 2.05, 2.09, 2.19 and 2.28 Å; nearest metal Ga at 2.93 Å", "from_the_defect_Å": 3.17, "in_the_perfect_film": "O at 2.04, 2.06, 2.15, 2.18 and 2.27 Å; nearest metal Ga at 2.94 Å", "moved_from_there_Å": 0.19, "in_the_perfect_film_in_r²SCAN": {"C_Q_MHz": -140, "η": 0.33}, "C_Q_MHz": {"r²SCAN": -174, "LAK": -173, "HSE06": -181}, "η": {"r²SCAN": 0.88, "LAK": 0.89, "HSE06": 0.88}}], "other_atoms_within_4_Å": {"columns": "the atom (and its neighbours), its distance from the defect in Å, C_Q in MHz in the perfect film in r²SCAN, the same here in r²SCAN, LAK and HSE06, and η here in r²SCAN", "rows": ["O 145 (InGaZn, was In2GaZn) 1.85 3.44 3.26 3.03 3.39 0.21", "Zn 55 (4 O) 2.41 34.8 -29.4 -29.6 -31.1 0.36", "In 8 (5 O, was 6 O) 2.46 -201 157 155 164 0.26", "O 75 (InGaZn) 2.50 4.37 4.58 4.27 4.75 0.57", "Zn 69 (4 O) 2.76 26.7 23.4 23.7 24.0 0.35", "Zn 63 (4 O) 2.90 21.9 -19.7 -19.9 -20.8 0.82", "Ga 42 (4 O) 3.16 26.4 21.2 21.2 22.2 0.20", "O 118 (In2Zn2) 3.26 2.29 -2.69 -2.61 -2.75 0.56", "O 85 (In2Zn2) 3.28 2.28 1.99 1.83 2.16 0.26", "O 130 (In2Zn2) 3.31 -2.92 -2.79 -2.60 -2.92 0.73", "O 115 (InGaZn) 3.36 4.24 4.79 4.49 4.98 0.25", "O 112 (InGa2) 3.46 5.00 4.77 4.36 4.96 0.58", "In 11 (5 O) 3.54 -49 -85 -84 -90 0.46", "Zn 54 (4 O) 3.55 38.2 37.4 38.1 37.9 0.38", "O 164 (GaZn2) 3.59 5.29 5.20 4.75 5.40 0.33", "O 76 (GaZn2) 3.75 4.75 4.69 4.27 4.87 0.56", "O 83 (GaZn2) 3.79 -3.74 3.87 3.68 4.02 0.96", "O 82 (In2Ga) 3.82 5.71 5.48 4.99 5.74 0.09", "Ga 39 (4 O) 3.93 -17.6 17.2 17.1 17.7 0.72", "O 90 (In2Zn2) 3.93 1.42 -2.37 -2.29 -2.33 0.37", "O 150 (InGa2) 3.95 5.93 6.13 5.68 6.35 0.39"]}, "run_times": ["r²SCAN ground state, with core levels and field gradients, in VASP, 2 runs (168 to 169 atoms): 928 to 954 s each on 16 vCPUs (AMD EPYC, Intel Xeon).", "LAK ground state, with core levels and field gradients, in VASP (169 atoms): 1,030 s on 16 vCPUs (AMD EPYC).", "HSE06 ground state, with core levels and field gradients, in VASP (169 atoms): 2,707 s on 16 vCPUs (AMD EPYC)."]}